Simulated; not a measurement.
{"property": "hyperfine couplings of a paramagnetic defect, as ESR and ENDOR would see them", "host": "α-Al₂O₃", "formula": "Al2O3", "defect": "Ca on a site of Al next to Ca on a site of Al", "symbol": "Ca_Al–Ca_Al", "charge": -1, "spin_S": "1/2", "method": "Every coupling is calculated by DFT, and not measured, in the plane-wave PAW program VASP 6.6.1 (a patched build), with the tensors as in Szász, Hornos, Marsman and Gali (Phys. Rev. B 88, 075202). Each is under its method's name: the screened hybrid HSE06; DD-PBE0, an unscreened hybrid with a share of 1/ε∞ = 0.322 of exact exchange (with ε∞ from r²SCAN in our DFT code); the meta-GGA r²SCAN; or the GGA PBEsol. With less exact exchange a trapped carrier tends to spread further. The cell has 190 sites, on r²SCAN's lattice from our DFT code, with the Γ point alone, a cutoff of 400 eV and the PAW files Al_GW, Ca_sv_GW and O. The starting structure and the spin came from an earlier search over sites, shapes and spins, in r²SCAN and HSE06 in our DFT code. HSE06 relaxed it at that spin, aiming at forces under 0.05 eV/Å. Each method was then made self-consistent at that one structure and spin, from HSE06's orbitals. The contact term includes VASP's perturbative term for the core's polarisation at O, which VASP finds with a GGA's potential in every method. It leaves out the frozen core's polarisation at Al and Ca. The calculation is scalar-relativistic, with no spin–orbit coupling, and so has no g shift and no orbital term. It has no vibrations either. Nuclear spins, moments and abundances are from EasySpin's table, after Stone (IAEA INDC(NDS)-0658 and 0650).", "lab_check": "For nuclei other than transition-metal guests' own, the method passed its check against 73 measured couplings of 45 centres: HSE06's median error in a coupling's size was 7%, with 65 within 30%. DD-PBE0's was 7%, r²SCAN's 10% and PBEsol's 19%. HSE06's median error in 16 measured quadrupole couplings' sizes was 8%, and 58 of 71 centres had the point group of their source's model. Signs weren't checked, and many of the measured values were read from abstracts or from others' tables. Another 8 measured centres have no finished calculation.", "known_error": "In tests in HSE06 on a few centres, the largest coupling of the atom with the most spin changed by up to 7% in a cell twice as large (5 centres, in SiC, AlN, Si₃N₄ and HfO₂), by up to 3% with a higher cutoff and finer grids (9 centres), and by under 1% when relaxed further (10). In the first two of those tests, weaker couplings changed by up to 11% and 6%. All of those were at the Γ point. For five more centres in smaller cells of InGaZnO₄, In₂O₃ and ZnO, three of them at a mean-value point, the higher cutoff and finer grids changed none by over 4%. In narrower gaps the spin reaches further, and the errors are larger: for Se⁺ in Si, in PBEsol, 512 sites on a mesh changed the nearest Si's coupling by about 20%, and a weaker one by over a factor of two. Each PAW file was tested on a few small radicals or free ions, against all-electron X2C in PySCF in the same functional, with the coupling's operator by our own code. Each isotope below has VASP's error in a for the worst test with s-like spin, and for the worst with pure p or d spin, whose a comes from polarisation alone, where there was such a test. Those errors are percentages of the all-electron HSE06 value, and a positive one lies on the side away from zero. With p or d spin, much of r²SCAN's and PBEsol's difference from HSE06 in a is this error in the core's treatment, so b and the atoms' spins compare the functionals more fairly. The field gradients weren't tested in that way. Quadrupole couplings of B, Zn, Ga, Ge and In may be somewhat off. Searching 61 defects again, with three times the random moves, found a lower state at 7 of their 183 stable charges (4%).", "definitions": "Couplings are for H = S·A·I, with the state's whole spin S, and include the sign of the isotope's magnetic moment. The isotropic part a is the contact term. The axial part b is half of the dipolar principal value of largest size, so an axial tensor has a + 2b along its axis and a − b across it. At g = 2, 28.0 MHz splits a line by 1 mT. Vzz is the electric field gradient's principal value of largest size, and η is |Vxx − Vyy|/|Vzz|. In the methods other than HSE06, b and Vzz are from the principal values whose axes lie nearest to HSE06's. An atom's spin is the net spin, in electrons, of all the space that is nearer to it than to any other atom, so a vacancy's is shared among its neighbours. The parts by angular momentum are those within its PAW sphere, which misses much of a diffuse orbital and can take in some of a neighbour's. Places are in Å from the defect's middle. They and the axes are in the Cartesian frame of the primitive cell below. A small v is a vacancy.", "notes": ["The quadrupole coupling of Al may be somewhat too small, through its PAW file."], "structure_in_HSE06": {"in_words": "One Ca lies 0.33 Å from a 6-fold site of Al, with 6 O at 2.08 to 2.34 Å. One Ca lies 0.40 Å from a 6-fold site of Al, with 6 O at 2.05 to 2.40 Å. Those two atoms are 3.49 Å apart.", "atoms_as_element_x_y_z_spin": ["Ca -0.02 -1.33 -1.12 0.02", "Ca 0.02 1.33 1.12 0.00", "O 0.89 3.11 1.61 0.00", "O 1.10 -0.37 1.55 0.00", "O 1.97 -1.59 -0.57 0.00", "O -2.00 1.21 1.64 0.00", "O -1.07 -3.04 -0.55 0.00", "O -1.02 0.48 -0.65 0.50", "O 0.72 -0.06 -2.87 0.00", "O -1.54 -1.45 -2.84 0.00", "O 0.79 -2.72 -2.83 0.00", "O 1.51 1.26 -0.69 0.00", "O -0.76 2.66 -0.72 0.42"]}, "spin_on_all_atoms_by_element": {"HSE06": {"Al": -0.01, "Ca": 0.01, "O": 1.0}, "DD-PBE0": {"Al": -0.01, "Ca": 0.01, "O": 1.0}, "r²SCAN": {"Al": -0.01, "Ca": 0.01, "O": 1.0}, "PBEsol": {"Al": 0.0, "Ca": 0.02, "O": 0.99}}, "isotopes": {"⁴³Ca": {"I": "7/2", "γ/2π_MHz/T": -2.869, "Q_barn": -0.0408, "natural_abundance_percent": 0.135, "tests_on_radicals": {"with s-like spin": {"all_electron_a_in_HSE06_MHz": -299, "VASP's_error_percent": {"HSE06": 2, "r²SCAN": 3, "PBEsol": 3}}, "VASP's_error_in_b_in_HSE06_percent": -3}}, "¹⁷O": {"I": "5/2", "γ/2π_MHz/T": -5.774, "Q_barn": -0.0256, "natural_abundance_percent": 0.038, "tests_on_radicals": {"with s-like spin": {"all_electron_a_in_HSE06_MHz": -275, "VASP's_error_percent": {"HSE06": 3, "r²SCAN": 15, "PBEsol": 6}}, "with pure p spin": {"all_electron_a_in_HSE06_MHz": -58.8, "VASP's_error_percent": {"HSE06": 5, "r²SCAN": 69, "PBEsol": 19}}, "VASP's_error_in_b_in_HSE06_percent": 2}}, "²⁷Al": {"I": "5/2", "γ/2π_MHz/T": 11.103, "Q_barn": 0.1466, "natural_abundance_percent": 100.0, "tests_on_radicals": {"with s-like spin": {"all_electron_a_in_HSE06_MHz": 640, "VASP's_error_percent": {"HSE06": -1, "r²SCAN": -5, "PBEsol": 0}}, "with pure p spin": {"all_electron_a_in_HSE06_MHz": -118, "VASP's_error_percent": {"HSE06": 4, "r²SCAN": 11, "PBEsol": -4}}, "VASP's_error_in_b_in_HSE06_percent": 0}}}, "about_the_shells": "No symmetry was imposed on the runs. The approximate point group has those of the crystal's operations that keep the nearby atoms within 0.07 Å (0.2 Å in a flexible network, if its bonds match), and the main spins and their couplings within 15%, in HSE06 or on a mesh if one was run. Spins and tensors are averaged over it, since the supercell and its k-point often have less symmetry than the defect. Where they split like nuclei by more than that, the group found is too low. A shell is the nuclei of one element that lie about as far from the defect's middle and whose principal values match within about 5% of the largest, by symmetry or by chance. Its values are their mean, and its place, neighbours and axis are those of one of them. Only the defect's own atoms, those with the most spin and the most strongly coupled are given, and none that lies nearly as close to the defect's image in the next cell. The values are for one frozen structure, whose spin can be gathered on fewer atoms than ESR finds. A real centre that hops or tunnels between like distortions shows their average, and one on another of the host's sites may differ.", "approximate_point_group": "C1", "shells": [{"nucleus": "⁴³Ca", "count": 1, "role": "the defect's own", "place_Å": "-0.02 -1.33 -1.12", "from_the_nearest_atom_with_the_most_spin_Å": 2.12, "neighbours": "6 O at 2.08 to 2.34 Å", "spin_on_each_atom": {"HSE06": 0.017, "DD-PBE0": 0.017, "r²SCAN": 0.017, "PBEsol": 0.018}, "spin_in_its_sphere_in_HSE06": {"s": 0.003, "p": 0.007, "d": 0.01}, "isotropic_a_MHz": {"HSE06": -13.0, "DD-PBE0": -14.1, "r²SCAN": -10.8, "PBEsol": -6.27}, "axial_b_MHz": {"HSE06": -4.17, "DD-PBE0": -4.15, "r²SCAN": -4.37, "PBEsol": -4.58}, "principal_values_in_HSE06_MHz": [-21.3, -8.86, -8.83], "axis_of_b_in_HSE06": "-0.58 0.77 0.27", "quadrupole_coupling_eQVzz/h_MHz": {"HSE06": -4.91, "DD-PBE0": -4.94, "r²SCAN": -4.9, "PBEsol": -4.78}, "η_in_HSE06": 0.34}, {"nucleus": "⁴³Ca", "count": 1, "role": "the defect's own", "place_Å": "0.02 1.33 1.12", "from_the_nearest_atom_with_the_most_spin_Å": 2.22, "neighbours": "6 O at 2.05 to 2.40 Å", "spin_on_each_atom": {"HSE06": -0.005, "DD-PBE0": -0.006, "r²SCAN": -0.004, "PBEsol": -0.002}, "spin_in_its_sphere_in_HSE06": {"s": -0.003, "d": -0.005}, "isotropic_a_MHz": {"HSE06": 5.04, "DD-PBE0": 5.71, "r²SCAN": 3.98, "PBEsol": 3.05}, "axial_b_MHz": {"HSE06": -0.36, "DD-PBE0": -0.33, "r²SCAN": -0.49, "PBEsol": -0.76}, "principal_values_in_HSE06_MHz": [5.47, 5.32, 4.33], "axis_of_b_in_HSE06": "-0.06 0.99 0.10", "quadrupole_coupling_eQVzz/h_MHz": {"HSE06": -5.46, "DD-PBE0": -5.5, "r²SCAN": -5.43, "PBEsol": -5.3}, "η_in_HSE06": 0.32}, {"nucleus": "¹⁷O", "count": 1, "role": "the one with the most spin in HSE06", "place_Å": "-1.02 0.48 -0.65", "neighbours": "2 Al at 1.85 to 1.92 Å and 2 Ca at 2.12 to 2.22 Å", "spin_on_each_atom": {"HSE06": 0.504, "DD-PBE0": 0.524, "r²SCAN": 0.469, "PBEsol": 0.416}, "spin_in_its_sphere_in_HSE06": {"s": 0.012, "p": 0.43}, "isotropic_a_MHz": {"HSE06": -68.3, "DD-PBE0": -74.5, "r²SCAN": -86.8, "PBEsol": -44.4}, "core's_part_of_a_in_HSE06_MHz": 68.7, "axial_b_MHz": {"HSE06": -82.2, "DD-PBE0": -85.6, "r²SCAN": -76.6, "PBEsol": -65.8}, "principal_values_in_HSE06_MHz": [-233, 14.1, 13.8], "axis_of_b_in_HSE06": "-0.11 0.99 0.11", "quadrupole_coupling_eQVzz/h_MHz": {"HSE06": -8.73, "DD-PBE0": -9.2, "r²SCAN": -7.8, "PBEsol": -6.47}, "η_in_HSE06": 0.66}, {"nucleus": "¹⁷O", "count": 1, "place_Å": "-0.76 2.66 -0.72", "from_the_nearest_atom_with_the_most_spin_Å": 2.2, "neighbours": "3 Al at 1.85 to 1.96 Å and 1 Ca at 2.40 Å", "spin_on_each_atom": {"HSE06": 0.425, "DD-PBE0": 0.424, "r²SCAN": 0.405, "PBEsol": 0.378}, "spin_in_its_sphere_in_HSE06": {"s": 0.01, "p": 0.364}, "isotropic_a_MHz": {"HSE06": -60.4, "DD-PBE0": -66.5, "r²SCAN": -76.4, "PBEsol": -38.8}, "core's_part_of_a_in_HSE06_MHz": 58.9, "axial_b_MHz": {"HSE06": -70.2, "DD-PBE0": -70.5, "r²SCAN": -66.7, "PBEsol": -60.1}, "principal_values_in_HSE06_MHz": [-201, 9.94, 9.48], "axis_of_b_in_HSE06": "0.11 0.92 -0.37", "quadrupole_coupling_eQVzz/h_MHz": {"HSE06": -6.6, "DD-PBE0": -6.7, "r²SCAN": -5.98, "PBEsol": -5.17}, "η_in_HSE06": 0.35}, {"nucleus": "²⁷Al", "count": 1, "place_Å": "0.02 1.37 -1.98", "from_the_nearest_atom_with_the_most_spin_Å": 1.92, "neighbours": "6 O at 1.82 to 1.97 Å", "spin_on_each_atom": {"HSE06": -0.008, "DD-PBE0": -0.009, "r²SCAN": -0.007, "PBEsol": -0.005}, "spin_in_its_sphere_in_HSE06": {"s": -0.002, "p": -0.004, "d": -0.002}, "isotropic_a_MHz": {"HSE06": -18.2, "DD-PBE0": -19.7, "r²SCAN": -15.7, "PBEsol": -14.3}, "axial_b_MHz": {"HSE06": 0.57, "DD-PBE0": 0.55, "r²SCAN": 0.57, "PBEsol": 0.65}, "principal_values_in_HSE06_MHz": [-19.3, -18.3, -17.1], "quadrupole_coupling_eQVzz/h_MHz": {"HSE06": 3.75, "DD-PBE0": 3.77, "r²SCAN": 3.68, "PBEsol": 3.85}, "η_in_HSE06": 0.08}, {"nucleus": "²⁷Al", "count": 1, "place_Å": "-2.54 0.01 0.30", "from_the_nearest_atom_with_the_most_spin_Å": 1.85, "neighbours": "6 O at 1.84 to 1.99 Å", "spin_on_each_atom": {"HSE06": -0.002, "DD-PBE0": -0.002, "r²SCAN": -0.003, "PBEsol": -0.001}, "spin_in_its_sphere_in_HSE06": {"s": -0.001, "p": -0.003}, "isotropic_a_MHz": {"HSE06": -12.1, "DD-PBE0": -12.6, "r²SCAN": -12.4, "PBEsol": -10.1}, "axial_b_MHz": {"HSE06": 1.0, "DD-PBE0": 1.0, "r²SCAN": 0.87, "PBEsol": 0.86}, "principal_values_in_HSE06_MHz": [-13.3, -13.0, -10.1], "axis_of_b_in_HSE06": "0.79 0.34 -0.51", "quadrupole_coupling_eQVzz/h_MHz": {"HSE06": 2.75, "DD-PBE0": 2.74, "r²SCAN": 2.71, "PBEsol": 2.82}, "η_in_HSE06": 0.65}, {"nucleus": "²⁷Al", "count": 1, "place_Å": "-2.44 2.69 -1.49", "from_the_nearest_atom_with_the_most_spin_Å": 2.76, "neighbours": "6 O at 1.85 to 1.98 Å", "spin_on_each_atom": {"HSE06": -0.005, "DD-PBE0": -0.005, "r²SCAN": -0.004, "PBEsol": -0.003}, "spin_in_its_sphere_in_HSE06": {"s": -0.001, "p": -0.002, "d": -0.001}, "isotropic_a_MHz": {"HSE06": -11.2, "DD-PBE0": -11.4, "r²SCAN": -11.3, "PBEsol": -10.2}, "axial_b_MHz": {"HSE06": 0.71, "DD-PBE0": 0.7, "r²SCAN": 0.65, "PBEsol": 0.62}, "principal_values_in_HSE06_MHz": [-12.3, -11.5, -9.77], "axis_of_b_in_HSE06": "0.82 -0.43 0.38", "quadrupole_coupling_eQVzz/h_MHz": {"HSE06": -2.63, "DD-PBE0": -2.64, "r²SCAN": -2.67, "PBEsol": -2.85}, "η_in_HSE06": 0.86}, {"nucleus": "¹⁷O", "count": 1, "place_Å": "-0.92 5.43 -0.60", "from_the_nearest_atom_with_the_most_spin_Å": 4.96, "neighbours": "4 Al at 1.85 to 1.97 Å", "spin_on_each_atom": {"HSE06": 0.016, "DD-PBE0": 0.014, "r²SCAN": 0.02, "PBEsol": 0.023}, "spin_in_its_sphere_in_HSE06": {"p": 0.014}, "isotropic_a_MHz": {"HSE06": -2.99, "DD-PBE0": -3.13, "r²SCAN": -4.01, "PBEsol": -2.12}, "core's_part_of_a_in_HSE06_MHz": 2.34, "axial_b_MHz": {"HSE06": -3.03, "DD-PBE0": -2.75, "r²SCAN": -3.69, "PBEsol": -3.94}, "principal_values_in_HSE06_MHz": [-9.05, 0.07, 0.03], "axis_of_b_in_HSE06": "-0.18 0.96 0.20", "quadrupole_coupling_eQVzz/h_MHz": {"HSE06": 2.34, "DD-PBE0": 2.36, "r²SCAN": 2.17, "PBEsol": 2.09}, "η_in_HSE06": 0.47}], "agreement_between_methods": {"about": "Each is against HSE06. The overlap is 1 − Σ|s − s′|/Σ(|s| + |s′|) over all atoms, and is 1 where their spins are the same. The counts and the mean are over the shells above that have a principal value of 5 MHz or more in HSE06, and the mean is of the changes' sizes, in the principal value whose axis lies nearest to that of HSE06's largest.", "DD-PBE0": {"overlap_of_the_atoms'_spins": 0.98, "shells_with_the_same_sign_of_a": "8 of 8", "same_strongest_shell": true, "mean_change_in_the_largest_principal_value_percent": 5}, "r²SCAN": {"overlap_of_the_atoms'_spins": 0.94, "shells_with_the_same_sign_of_a": "8 of 8", "same_strongest_shell": true, "mean_change_in_the_largest_principal_value_percent": 9}, "PBEsol": {"overlap_of_the_atoms'_spins": 0.87, "shells_with_the_same_sign_of_a": "8 of 8", "same_strongest_shell": true, "mean_change_in_the_largest_principal_value_percent": 19}}, "host_crystal": {"space_group": "R-3c", "primitive_cell_Å": ["-4.7596 0.0000 0.0000", "2.3798 -4.1219 0.0000", "-2.3798 1.3740 4.3321"], "supercell_matrix": [[-2, -3, -1], [0, 2, -1], [3, 0, -1]], "nearest_image_Å": 12.7}, "run_times": ["a rough start in PBEsol or PBEsol+U, an HSE06 relaxation, and the couplings in HSE06 and then in the three other methods, in VASP (190 atoms): 2,908 s on 16 vCPUs (Intel Xeon)."]}